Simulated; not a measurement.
{"formula": "Cr2Ni5Rh", "space_group": "Immm", "property": "optical response and colour of a metal", "method": {"name": "r²SCAN", "program": "dft", "known_error": "In our tests on 21 metals, its reflectance near 633 nm missed the measured one by 4 percentage points in the median, but by 19 to 28 in copper, TiN and AuAl₂, and in an earlier test by 38 in VN."}, "notes": ["The spectrum is that of independent particles, without local fields or spin–orbit coupling. The free electrons' damping isn't calculated, but taken as 0.1 eV. The transitions between bands are smeared by 0.1 eV, and their lifetimes, which would smooth peaks and dips, are left out.", "A reflectance is a flat surface's at normal incidence, and the colour is that of its mirror reflection in daylight. They and ε are means over polarisations. The film is free-standing and has that mean ε, and the sunlight is AM1.5G. The sphere is far smaller than the wavelength, and a value for a range is a mean over photon energy.", "These are the figures of the magnetic order that is given, and can change much with that order. The plasma energy and colour can be far off if the moments are false.", "The lowest plasmon is taken as the first energy at which ε₁ rises through zero with an ε₂ under 2, or under 5 if that zero is sharp.", "The remaining notes are on the crystal's structure and ground state.", "r²SCAN puts the magnetic metals Cr, Fe and Co too low in energy beside many of their compounds, so one that has been made can seem unstable, most of all where that element is among its competing phases.", "r²SCAN can give a metal moments that are too large, or that the real one lacks, and can choose the wrong order."], "structure": {"cell": {"a": 5.053, "b": 5.061, "c": 7.27}, "sites": [["Cr", "2a", 0, 0, 0], ["Cr", "2d", 0.5, 0, 0.5], ["Ni", "2b", 0, 0.5, 0.5], ["Ni", "8k", 0.25, 0.25, 0.25], ["Rh", "2c", 0.5, 0.5, 0]], "relaxed_in": "r²SCAN", "starting_structure": "a calculated one from the Alexandria database"}, "values": {"unscreened_plasma_energy_of_free_electrons_eV": 4.96, "least_unscreened_plasma_energy_over_polarisations_eV": 4.83, "polarisation_of_plasmon_and_onset": "none, as they are those of the mean ε", "lowest_plasmon_eV": null, "interband_onset_eV": null, "reflectance_percent": {"450 nm": 60, "550 nm": 64, "633 nm": 65, "650 nm": 65}, "permittivity_at_633_nm": {"ε1": -9.3, "ε2": 26}, "interband_ε2": {"0.5 eV": 110, "0.75 eV": 61, "1 eV": 45, "1.25 eV": 36, "1.5 eV": 30, "2 eV": 26, "3 eV": 14, "5 eV": 6.7}, "plasmonic_quality_−ε1/ε2_at_633_nm": 0.35, "colour_CIELAB": {"L*": 84, "a*": -1, "b*": 3, "C*": 4}, "sunlight_absorbed_by_an_opaque_piece_percent": 31, "daylight_through_a_10_nm_film_percent": 18, "width_of_hyperbolic_range_eV": 0.0, "absorption_of_a_small_sphere_in_water_um2_per_um3": {"400 to 700 nm": 14, "700 to 1350 nm": 3.7}, "mean_interband_ε2_from_800_to_2500_nm": 51}, "ground_state": {"method": "r²SCAN", "program": "dft", "energy_above_hull_meV_per_atom": 63, "magnetic_order": "ferrimagnetic"}, "notes_on_the_results": {"notes": ["The free electrons' plasma energy is 4.96 eV (5.0 along a, 4.8 along b and 5.0 along c). The mean ε₁ first rises through zero at 10.61 eV, but with an ε₂ of 2.0 that is too damped to count as a plasmon. With such a loss a zero counts only if its width is under a fifth of its energy, and this one's width is 8.60 eV. The mean ε has no plasmon up to 24 eV.", "The mean ε₂ of the transitions between bands is already over 1 at 0.3 eV, the lowest energy that is looked at, so no onset is given.", "The absorption of a small sphere of it in water has no strong, clear peak between 0.5 and 5 eV, but rises to 80 μm² per μm³ by 5 eV. The sphere's plasmon needs ε₁ near −3.5 and a small ε₂."]}, "run_times": {"this_property": ["r²SCAN single point with independent-particle optics (8 atoms, 10×10×10 k-mesh, 142 bands, k·p interpolation between the k-points, spin-polarised): 62 s on 16 vCPUs (AMD EPYC)."]}}